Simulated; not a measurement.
{"formula": "Rh3IrPt4", "space_group": "I4/mmm", "property": "Bader charges", "method": {"name": "r²SCAN, with Bader's analysis of the density", "program": "our DFT code", "known_error": "In our tests on over 100 crystals, our DFT code's and VASP's mean charges of an element differed by 0.01 e in the median, and by about 0.3 e at most, in perchlorates, where our DFT code's match a calculation with all the electrons."}, "notes": ["Sites are numbered by element in the order of the structure's list, and are given only where an element's atoms differ by 0.05 e or more.", "A Bader charge is not an oxidation state: in a salt it's usually smaller, and in an alloy it also counts how the atoms share the space.", "Our own script averages the atoms' charges, and gives any maximum of the density on a bond between two like atoms of a non-metal or metalloid to those atoms.", "Electrons between the atoms, as in an electride, count as an atom's unless the density has a maximum there.", "The values leave out spin–orbit coupling."], "values": {"mean_charges_e": {"Rh": 0.19, "Ir": 0.06, "Pt": -0.16}, "charges_of_unlike_sites_e": {"Rh1": 0.23, "Rh2": 0.17}, "mean_basin_volumes_Å3": {"Rh": 13.4, "Ir": 14.9, "Pt": 15.3}}, "structure": {"cell": {"a": 3.881, "c": 15.457}, "sites": [["Rh", "2a", 0, 0, 0], ["Rh", "4e", 0, 0, 0.2503], ["Ir", "2b", 0, 0, 0.5], ["Pt", "8g", 0, 0.5, 0.1247]], "relaxed_in": "r²SCAN", "starting_structure": "a calculated one from the Alexandria database"}, "ground_state": {"method": "r²SCAN", "program": "our DFT code", "energy_above_hull_meV_per_atom": 50, "magnetic_order": "none"}, "run_times": {"this_property": ["Our DFT code, r²SCAN single point with Bader charges (8 atoms, 800 k-points): 33 s on 4 vCPUs (Intel Xeon)."]}}